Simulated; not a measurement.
{"formula": "SrV(PO4)2", "space_group": "C2/m", "property": "surface energy and band edges", "of": {"face": "(1 0 1)", "termination": "2 O, with 2 O at 0.22 Å and P at 0.66 Å beneath it as cut"}, "method": {"name": "r²SCAN+U (U = 1 eV on V) on a slab", "program": "dft", "known_error": "Magnets with a gap are untested, and on ten faces of other crystals ionisation energies were on average 0.8 eV too low in r²SCAN and 0.4 eV off in HSE06, and up to 1.7 and 1.1 too low. No slab in those tests had a U."}, "notes": ["The slab was started in the crystal's magnetic order, and no other was tried at the face.", "The band edges are the crystal's own, and leave out the face's states in the gap.", "The moments are sizes, for each element's outermost atoms, however deep those lie. Each is within a sphere whose radius is about 0.4 of its atom's shortest bond, so a change in that bond at the face changes the value by that alone.", "The cut breaks 13.6 Sr–O (2.62 to 3.08 Å) and 3.4 V–O (1.83 Å) bonds per nm², for the two new faces together.", "The slab is bare and stoichiometric. A learned potential (PET-OMat) chose its cut and starting positions, from which r²SCAN+U relaxed it, with its middle held. A reconstruction may have been missed.", "The remaining notes are on the crystal's structure and ground state.", "r²SCAN+U can choose the wrong magnetic order, or give one to a crystal that really has none.", "A U can give moments to a compound with one d electron that really has none, as it does the metal SrVO₃, and VO₂, whose ions really pair."], "caution": "Some of these results are doubtful; see the notes after them.", "values": {"surface_energy_J_per_m2": 0.72, "ionisation_energy_eV": 7.17, "electron_affinity_eV": 5.64, "gap_at_face_eV": 1.4, "filled_surface_states_above_valence_top_eV": 0.14, "tensile_surface_stress_averaged_over_directions_N_per_m": 2.5, "outer_atoms_move_out_from_slab_middle_A": {"O": -0.17}, "moment_within_spheres_of_topmost_atoms_μB": {"V": 0.8}, "their_moment_within_spheres_in_the_crystal_μB": {"V": 0.8}}, "structure": {"cell": {"a": 7.96, "b": 5.2, "c": 7.368, "beta": 94.61}, "sites": [["Sr", "2a", 0, 0, 0], ["V", "2c", 0, 0, 0.5], ["P", "4i", 0.3688, 0, 0.7158], ["O", "4i", 0.2277, 0, 0.5579], ["O", "4i", 0.3055, 0, 0.903], ["O", "8j", 0.0242, 0.2558, 0.3071]], "relaxed_in": "r²SCAN+U (U = 1 eV on V)", "starting_structure": "a calculated one from the Open Quantum Materials Database", "slab": {"atoms": 144, "thickness_A": 15.6, "surface_cell": {"a": 10.4, "b": 11.27, "gamma": 90.0}}}, "ground_state": {"method": "r²SCAN+U", "program": "dft", "energy_above_hull_meV_per_atom": 0, "magnetic_order": "antiferromagnetic"}, "notes_on_the_results": {"notes": ["Relaxing moves O atoms by up to 1.2 Å, so the values are of a face that has rearranged, and may no longer end as it was cut.", "A calculation of the band edges in HSE06 failed.", "In the slab's middle, the orbitals that have a U started from the crystal's own filling. Near its faces they went on from a thinner slab's, which had started from that too. The free atoms were slightly shaken. Some or all of the outer V ions ended in another filling than the crystal's. The outer ions' other fillings weren't searched, and one may lie lower."]}, "run_times": {"this_property": ["The learned potential PET-OMat, first guess at the structure, which DFT may not use (24 atoms): 10 s on 4 vCPUs (Intel Xeon).", "The learned potential PET-OMat, screening and relaxations of candidate slabs, 5 runs: from 4.6 min (at most 96 atoms, 1 face) to 15 min (at most 96 atoms, 11 faces) on 16 vCPUs (AMD EPYC), summing to 42 min.", "r²SCAN+U relaxation in a fixed cell, 11 runs (spin-polarised): from 35 s (24 atoms, 40 k-points, 7 steps) to 5.0 min (144 atoms, 4 k-points, cell with vacuum, 8 steps) on 16 vCPUs (AMD EPYC), summing to 35 min.", "r²SCAN+U single point, 15 runs (spin-polarised): from 12 s (24 atoms, 40 k-points) to 4.2 min (144 atoms, 9 k-points, cell with vacuum) on 16 vCPUs (AMD EPYC), summing to 24 min.", "r²SCAN+U single point with band energies, 4 runs (spin-polarised): from 12 s (24 atoms, 32 k-points, bands at 1 k-point) to 7.8 min (144 atoms, 9 k-points, bands at 17 k-points, cell with vacuum) on 16 vCPUs (AMD EPYC), summing to 20 min.", "HSE06 single point (24 atoms, 32 k-points, spin-polarised): 45 s on 16 vCPUs (AMD EPYC).", "HSE06 single point, unfinished (96 atoms, 4 k-points, spin-polarised, cell with vacuum): 5.0 h on 32 vCPUs (AMD EPYC).", "HSE06 single point, 2 runs (96 atoms, 4 k-points, spin-polarised, cell with vacuum): 1.9 to 2.7 h each on 32 vCPUs (AMD EPYC).", "Together these used 342 vCPU-hours.", "These runs were for 4 cuts of its faces together."]}}